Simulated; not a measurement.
{"step": "In• + H₂O → In–OH + H", "site": "a dangling bond on In, backed by two As and one O", "place": "0.3 Å into the InAs from interface 1, the upper cation-terminated (001) face of InAs under HfO₂", "stack": "HfO₂ on In-terminated InAs(001)", "series": ["a molecule that passivates one dangling bond and frees an H atom (at H100, a dangling bond on In, backed by two As and one O) in a stack of HfO₂ on In-terminated InAs(001), by the molecule"], "model": "The clean cell has 227 atoms and is 12.2 × 12.2 Å in the plane. It repeats 16 Å of InAs and 12 Å of amorphous HfO₂, with no vacuum. The cell is a periodic stack of 16 Å of InAs(001), at its own r²SCAN lattice in the plane, and 12 Å of amorphous HfO₂, of about 9.9 g/cm³. The channel's two faces have 35 In–O and 2 In–H bonds. The film has just enough oxygen to close every shell. The learned potentials NEP89 and PET-MAD melted the film and cooled it over about 160 ps, with restraints that kept the faces' chosen bonds, the layers and a small dipole, and kept it from crystallising. It was chosen from several such quenches for a clean gap and a weak field in the channel, in r²SCAN. r²SCAN made and undid 24 defects in it, to let it settle, and relaxed its atoms and its period. A real interface has many local structures, and this is only one model.", "method": "Plane-wave PAW DFT in our DFT code, with waves that fade out about a cutoff of 510 eV and end at 561, the one k-point (¼, ¼, ¼) and 0.01 eV of Gaussian smearing. A model of springs sketched routes for this step, with its possible partners and the sides from which they meet. A learned potential followed those, and proposed 4 routes. The meta-GGA r²SCAN took a single point at each one's top, and relaxed the ends of each, with all atoms free in a fixed lattice. It ran a climbing-image nudged elastic band of five inner images on 4 of them, and the one with about the lowest top is given, with a preference for the named bonds and for low ends. The values in the screened hybrid HSE06, the double range-separated hybrid HISS, the long-range corrected hybrid LC-ωPBE, r²SCAN+rVV10 and the GGA RPBE are single points on r²SCAN's structures. The periodic images of each stage's fitted dipole are removed by this study's own model of layered dielectrics. Every functional's start, top and end were solved with a search for lower electronic states. This is one step at one site of one model, and another mechanism can be lower. The energies have no vibrations, tunnelling or temperature.", "known_errors": "Against 10 measured activation energies of H₂'s reaction with dangling bonds and of the H's loss, with zero-point terms, HSE06 was 0.35 eV off on average (16% of their size). That missed our marks, but beat predicting no change between like cases. The others' mean misses were: HISS 0.36 eV (17%), r²SCAN 0.39 eV (18%). At the Si and Ge of a channel, its barriers counted from H₂ in the gas were on average 0.33 eV too low (21%), and its energies to free an H atom 0.48 eV too high (18%). Some of the measured barriers count from H₂ dissolved in the oxide, which could move that first error by 0.1 eV (6%) either way. Those are all in Si, SiGe, SiC or SiO₂, and no other material's, passivant's or step's energy was checked. In 162 cases drawn at random, a wider search from another seed found a top over 0.1 eV lower in r²SCAN for 11, by up to 1.05 eV (65% of its barrier). In 124 cases, VASP's r²SCAN barrier on the same structures differed by 0.01 eV on average (0.9%). A site alone was relaxed once from the clean stack's structure, with no search for lower forms. ", "notes": ["In r²SCAN the H that is given off ends bonded to As79, and not as a free atom.", "In r²SCAN the program warned that an end may lie above its minimum, which would make the barrier from it too low.", "In r²SCAN the path passes a well of at least 0.26 eV, so it is more than one step, and only one of its tops was climbed.", "The hybrids' values are single points on r²SCAN's path.", "In HSE06, HISS, r²SCAN, r²SCAN+rVV10 and RPBE the top has an electron in the stack's own bands, or on atoms further from the site. Its energy then may depend on this thin cell, so no barrier or reaction energy uses it.", "In HSE06, HISS, r²SCAN, r²SCAN+rVV10 and RPBE the end has an electron in the stack's own bands, or on atoms further from the site. Its energy then may depend on this thin cell, so no barrier or reaction energy uses it.", "In LC-ωPBE the top has spin or a change of bonds elsewhere in the stack. Its energy then depends on this thin cell, so no barrier or reaction energy uses it.", "In LC-ωPBE the end has spin or a change of bonds elsewhere in the stack. Its energy then depends on this thin cell, so no barrier or reaction energy uses it."], "conventions": "The reaction energy is the end's less the start's. Each is this route's own local minimum, with the reactants or the products side by side, and their lowest form can lie well under it. Atoms keep their numbers in the clean stack, but for added ones and the site's own H, which follow those, and z runs across the layers. Each near atom is given in one periodic image, so a bond may cross the cell's edge. An IAO charge is an atom's charge in our DFT code's intrinsic atomic orbitals.", "bonds_in_r²SCAN": {"broken": ["As79–In88", "O228–H230"], "formed": ["As79–H230", "In88–O228"]}, "eV over the neutral dangling bond alone and H₂O in the gas": {"start": {"HSE06": -0.21, "HISS": -0.34, "LC-ωPBE": -0.34, "r²SCAN": -0.47, "r²SCAN+rVV10": -0.72, "RPBE": 0.39}}, "paths": {"r²SCAN": {"distance_along_it_angstrom": [0.0, 2.16, 3.87, 5.73, 7.72, 9.2, 10.7], "uncorrected_energy_eV": [0.0, 0.23, 0.1, -0.03, 0.9, 0.57, 0.43], "lengths_angstrom": {"As79–In88": [2.98, 3.04, 2.88, 2.73, 3.6, 3.83, 3.89], "As79–H230": [3.76, 2.32, 2.83, 2.88, 1.66, 1.51, 1.52], "In88–O228": [3.14, 3.11, 2.9, 2.23, 2.13, 2.14, 2.15], "O228–H230": [0.98, 0.98, 0.97, 0.97, 1.4, 2.55, 2.6]}}}, "hydrogen's_vibrations_in_r²SCAN": {"moving_atoms_with_all_others_held": ["H230"], "harmonic_modes_per_cm": {"start": [681, 1219, 3283], "top": ["338i", 895, 1040], "end": [441, 590, 2069]}, "zero_point_energy_to_add_eV": {"barrier": {"H": -0.201, "D": -0.142}, "reverse_barrier": {"H": -0.072, "D": -0.051}, "reaction_energy": {"H": -0.129, "D": -0.091}}}, "electrons_in_HSE06": {"gap of InAs, eV": 0.25, "start": {"iao_charges": {"O228": -0.66, "H229": 0.38, "H230": 0.38, "In88": 0.47}, "hirshfeld_spins": {"In88": 0.35, "As80": 0.1, "As79": 0.09}, "localised orbitals over the valence edge of InAs": [{"eV": 0.6, "spin": "up", "filling": 1.0, "largest_shares": {"In88": 0.26, "As79": 0.12, "As80": 0.1, "H230": 0.05}}]}, "top": {"iao_charges": {"O228": -0.76, "H229": 0.38, "H230": 0.18, "In88": 0.94}, "hirshfeld_spins": {"In84": 0.04, "In86": 0.04, "In87": 0.04, "In67": 0.03}}, "end": {"iao_charges": {"O228": -0.78, "H229": 0.37, "H230": -0.03, "In88": 0.93}, "hirshfeld_spins": {"In67": 0.04, "In84": 0.03, "In83": 0.03, "As75": 0.03}}}, "ends_in_r²SCAN": {"start": [{"atom": "O228", "bonds_angstrom": {"H229": 0.975, "H230": 0.983, "Hf130": 2.342}, "bond_angles_degrees": [108.3, 112.9, 120.8]}, {"atom": "H229", "bonds_angstrom": {"O228": 0.975}}, {"atom": "H230", "bonds_angstrom": {"O228": 0.983}}, {"atom": "In88", "bonds_angstrom": {"O91": 2.156, "O95": 2.397, "As80": 2.663, "As79": 2.975}, "bond_angles_degrees": [79.3, 88.6, 101.4, 105.2, 105.3, 167.3]}], "end": [{"atom": "O228", "bonds_angstrom": {"H229": 0.968, "In88": 2.149, "Hf130": 2.308}, "bond_angles_degrees": [100.9, 105.0, 150.4]}, {"atom": "H229", "bonds_angstrom": {"O228": 0.968}}, {"atom": "H230", "bonds_angstrom": {"As79": 1.519}}, {"atom": "In88", "bonds_angstrom": {"O95": 2.138, "O228": 2.149, "O91": 2.19, "As80": 2.617}, "bond_angles_degrees": [81.2, 94.7, 100.0, 118.8, 121.6, 128.5]}]}, "near_atoms_in_r²SCAN_angstrom": {"start": {"H230": [-0.21, -1.64, 1.61], "O228": [-0.98, -1.08, 1.37], "As79": [0.03, 0.87, -1.18], "H229": [-0.78, -0.65, 0.51], "In88": [2.01, -0.48, 0.59], "O97": [-2.63, 1.0, 1.03], "In85": [-1.71, 2.48, -0.08], "In71": [-1.72, -0.57, -2.6], "Hf130": [-1.93, 0.38, 2.93], "O198": [-0.05, 1.4, 3.29], "O91": [3.59, 0.95, 0.88], "In70": [1.29, 2.31, -2.96], "As80": [3.02, -2.31, -1.06], "O122": [-0.72, -1.05, 3.97], "As76": [-3.39, -1.96, -1.02], "O136": [0.74, -3.2, 2.46], "O95": [3.22, -1.51, 2.38], "In87": [-2.07, -3.77, 0.33], "O182": [2.51, 0.97, 3.44], "O96": [-3.52, -0.86, 2.63], "Hf215": [1.02, 0.04, 4.59], "O99": [-2.01, -3.61, 2.51], "Hf117": [-0.59, -3.12, 3.89], "Hf154": [4.37, 0.26, 2.6], "Hf163": [2.59, -3.18, 3.31], "O224": [1.43, -2.16, 4.72]}, "top, those over 0.1 Å from the start": {"H230": [0.0, 0.0, 0.0], "O228": [0.22, -0.56, 1.27], "As79": [-0.21, 0.93, -1.37], "H229": [-0.01, -1.5, 1.38], "In88": [2.25, -0.77, 0.65], "O97": [-2.52, 0.96, 1.04], "In85": [-1.8, 2.53, -0.09], "In71": [-1.87, -0.62, -2.69], "O198": [-0.07, 1.49, 3.39], "O91": [3.5, 0.9, 0.9], "As80": [3.02, -2.37, -1.18], "O122": [-0.7, -1.03, 3.87]}, "end, those over 0.1 Å from the start": {"H230": [0.74, 0.39, -0.88], "O228": [-0.19, -0.39, 1.42], "As79": [-0.31, 1.17, -1.67], "H229": [-0.63, -0.24, 0.57], "In88": [1.87, -0.76, 0.92], "O97": [-2.54, 0.94, 0.99], "In85": [-1.87, 2.58, -0.05], "In71": [-1.89, -0.68, -2.75], "Hf130": [-1.79, 0.39, 2.89], "O198": [-0.05, 1.49, 3.48], "O91": [3.36, 0.84, 0.93], "In70": [1.36, 2.5, -3.19], "As80": [2.82, -2.27, -1.0], "O136": [0.82, -3.3, 2.48], "Hf163": [2.61, -3.26, 3.4]}}, "other_routes_in_r²SCAN": ["Its top lies 0.35 eV over the given one's, and in it O136–H229 also breaks.", "Its top lies 0.45 eV over the given one's.", "Its top lies 0.53 eV over the given one's."], "run_times": ["r²SCAN relaxation in our DFT code (227 atoms): 196 s on 16 vCPUs (AMD EPYC).", "r²SCAN single point with a search for lower states in our DFT code, 2 runs (226 to 227 atoms): 218 to 255 s each on 32 vCPUs (AMD EPYC).", "sketches of the reaction's routes from a model of springs: 6 s on 2 vCPUs (AMD EPYC).", "searches for saddles and their ends with a learned potential, and not DFT (229 atoms): 53 s on one shared H100.", "r²SCAN single point in our DFT code, 4 runs (229 atoms): 215 to 452 s each on 32 vCPUs (AMD EPYC 9755, Intel Xeon).", "r²SCAN relaxation of a reaction's end in our DFT code, 8 runs (229 atoms): 23 to 58 s each on one H100.", "r²SCAN relaxation of a reaction's end in our DFT code, 2 runs (226 to 229 atoms): 188 to 447 s each on 32 vCPUs (AMD EPYC, AMD EPYC 9755).", "r²SCAN elastic band in our DFT code, 4 runs (229 atoms): 2,757 to 6,435 s each on 60 vCPUs (AMD EPYC, Intel Xeon).", "r²SCAN single point with a search for lower states in our DFT code, 3 runs (229 atoms): 28 to 31 s each on one H100.", "HSE06 single point with a search for lower states in our DFT code, 5 runs (226 to 229 atoms): 83 to 104 s each on one H100.", "HISS single point with a search for lower states in our DFT code, 5 runs (226 to 229 atoms): 95 to 148 s each on one H100.", "RPBE single point with a search for lower states in our DFT code, 3 runs (229 atoms): 22 to 24 s each on one H100.", "RPBE single point with a search for lower states in our DFT code, 2 runs (226 to 227 atoms): 130 to 429 s each on 32 vCPUs (AMD EPYC, Intel Xeon).", "r²SCAN+rVV10 single point with a search for lower states in our DFT code, 3 runs (229 atoms): 30 to 33 s each on one H100.", "r²SCAN+rVV10 single point with a search for lower states in our DFT code, 2 runs (226 to 227 atoms): 160 to 366 s each on 32 vCPUs (AMD EPYC).", "LC-ωPBE single point with a search for lower states in our DFT code, 5 runs (226 to 229 atoms): 180 to 349 s each on one H100.", "r²SCAN displacements of hydrogen in our DFT code, 3 runs (229 atoms): 548 to 727 s each on 32 vCPUs (Intel Xeon)."]}